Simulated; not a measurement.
{"formula": "Zn2Mo3O8", "space_group": "P6_3mc", "property": "core-level binding energy in X-ray photoemission", "of": {"line": "Zn 2p3/2"}, "method": {"name": "HSE06 without the valence electrons' spin–orbit coupling, with a core electron taken out of one atom in a supercell of 78 atoms, and the valence electrons relaxed (ΔSCF)", "program": "dft", "known_error": "In our tests without moments, this calculation in HSE06 put 15 measured lines of elements past Ti too low by 0.4 to 2.8 eV, so only differences between one element's crystals should be set against measurements."}, "notes": ["The hole leaves the supercell charged. The DFT code adds 0.35 eV for its periodic images, with the electrons' permittivity of 4.5 to 7.1 that it gives in r²SCAN.", "Counted from the valence band's top, an energy tells as much of that top as of the atom's charge, and a spectrum that is counted from the Fermi level would lie higher.", "The sites of Zn are numbered as the structure lists them, and a value without a site is the mean over its atoms.", "The energies are the calculation's own, with no measured line to set their scale. In the supercell, the DFT code's search for a lower state of the electrons was off. Satellites, vibrations and surfaces are left out.", "The remaining notes are on the crystal's structure and ground state.", "In our tests on oxides, the gap in r²SCAN with a U missed measured ones by 0.5 eV on average, and was about as often too wide as too narrow.", "A U works against bonds between atoms of Mo or W, and favours moments in their place: in our tests with r²SCAN, it removed the pairs of MoO₂'s measured structure, and took the real La₂Mo₂O₇ from 9 to 67 meV per atom above the hull. This crystal has such bonds, so its energy above the hull is probably too high."], "values": {"binding_energy_from_the_valence_band_top_eV": 1017.16, "binding_energy_from_the_valence_band_top_by_site_eV": {"Zn1": 1017.22, "Zn2": 1017.11}, "counted_from": "the valence band's top"}, "structure": {"cell": {"a": 5.773, "c": 9.91}, "sites": [["Zn", "2b", "1/3", "2/3", 0], ["Zn", "2b", "1/3", "2/3", 0.4318], ["Mo", "6c", 0.1454, 0.8546, 0.6982], ["O", "2a", 0, 0, 0.0554], ["O", "2b", "1/3", "2/3", 0.8039], ["O", "6c", 0.1669, 0.8331, 0.3146], ["O", "6c", 0.4882, 0.5118, 0.5831]], "relaxed_in": "r²SCAN+U (U = 2.7 eV on Mo)", "starting_structure": "a measured one from the Crystallography Open Database"}, "ground_state": {"method": "r²SCAN+U", "program": "dft", "energy_above_hull_meV_per_atom": 94, "magnetic_order": "none"}, "notes_on_the_results": {"notes": ["The same calculation in plain r²SCAN gives a mean of 1023.00 eV. Part of that difference is the core's own, and alike in all of the element's crystals."]}, "run_times": {"this_property": ["HSE06 single point (26 atoms, 24 k-points): 42 s on 16 vCPUs (AMD EPYC).", "r²SCAN DFPT permittivity and Born charges with their ground state (26 atoms, 75 k-points, 144-point k-mesh for the field's response in a reduced basis): 2.0 min on 16 vCPUs (AMD EPYC).", "pydefect, image-charge correction: 2 s on 4 vCPUs (Intel Xeon).", "HSE06 ΔSCF core-level binding energy from a ground state and a spin-polarised core-hole run, 2 runs (78 atoms, 2×2×2 k-mesh): 12 to 13 min each on 32 vCPUs (Intel Xeon).", "r²SCAN+U single point (26 atoms, 24 k-points): 9 s on 4 vCPUs (AMD EPYC).", "r²SCAN single point (26 atoms, 24 k-points): 7 s on 4 vCPUs (AMD EPYC).", "r²SCAN ΔSCF core-level binding energy from a ground state and a spin-polarised core-hole run, 2 runs (78 atoms, 2×2×2 k-mesh): 33 to 34 s each on 16 vCPUs (AMD EPYC).", "Together these used 15 vCPU-hours."]}}